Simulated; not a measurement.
{"series": "Core levels after a step on hydroxylated monoclinic HfO₂(-111), with 2.3 terminal OH and 2.3 bridging OH per nm²: first SiH₂L₂ binds at O–H and loses L as HL; and in this step H₂O replaces the grafted group's L with OH, releasing HL", "what_changes": "the ligand L", "about": "These values are gathered from the members' own records, and the series may have further members that aren't given here. A pair of members is compared in the methods that have both. The methods disagree on it if two put it in opposite orders, each by more than any stated margin, and it's otherwise too close to tell if one is within that margin. Signs are counted likewise. A percentage is null where the mean size is within the margin. Agreement between methods doesn't show that they're right.", "quantities": [{"quantity": "Si 2p3/2 binding energy from the clean face's vacuum level, in eV", "methods_and_checks": ["Plane-wave PAW DFT in VASP 6.6.1, as the difference of total energies with and without a core hole, corrected on a surface for the hole's periodic images. Each functional takes the same structure, which r²SCAN+rVV10 in our DFT code relaxed, mostly from a learned potential's proposal. Each element's binding energies are tied to one measured line, so the functionals' agreement on their size shows little, and it's their changes between members that test them. The runs have a frozen core, and on our test molecules r²SCAN's 2p shifts of Al, Si, P and S were on average 6 to 7% larger than all-electron PySCF's, by up to 0.6 eV, and some metals' were off by as large a share or more. A small shift whose initial- and final-state parts nearly cancel can be off by a larger one. A member with unlike atoms of an element gives the sort that its note names. Unless the quantity names an element, that atom can be of another element from one member to the next, as the one that binds comes first. Outside metals each face has its own zero, its vacuum level, so a change of binding energy between faces includes that of their potentials, and spectra wouldn't show it as it stands. Members can differ in their site and coverage, and their own records have the known errors."], "members": [{"member": "NEt₂", "note": "2p3/2 of Si in H3OSi, bonded to 2 H and O, and to 2 O of the surface; its sort is unchecked against measurements", "r²SCAN": 106.65, "HSE06": 106.72, "PBEsol": 106.5}, {"member": "NHtBu", "note": "2p3/2 of Si in H3OSi, bonded to 2 H and O, and to 2 O of the surface; its own record has a doubt; its sort is unchecked against measurements", "r²SCAN": 106.72, "HSE06": 106.79, "PBEsol": 106.56}], "agreement": {"margin": 0.1, "all methods": {"on_each_member's_sign": {"agree": 2, "disagree": 0}, "on_each_pair's_order": {"agree": 0, "disagree": 0, "too_close_to_tell": 1}}, "HSE06 against r²SCAN": {"on_each_member's_sign": {"agree": 2, "disagree": 0}, "on_each_pair's_order": {"agree": 0, "disagree": 0, "too_close_to_tell": 1}, "mean_difference": 0.07, "mean_absolute_difference_as_percent_of_the_mean_size": 0.1, "mean_absolute_difference_in_changes_between_members_as_percent_of_their_mean_size": null}, "PBEsol against r²SCAN": {"on_each_member's_sign": {"agree": 2, "disagree": 0}, "on_each_pair's_order": {"agree": 0, "disagree": 0, "too_close_to_tell": 1}, "mean_difference": -0.155, "mean_absolute_difference_as_percent_of_the_mean_size": 0.1, "mean_absolute_difference_in_changes_between_members_as_percent_of_their_mean_size": null}}}, {"quantity": "O 1s binding energy from the clean face's vacuum level, in eV", "methods_and_checks": ["Plane-wave PAW DFT in VASP 6.6.1, as the difference of total energies with and without a core hole, corrected on a surface for the hole's periodic images. Each functional takes the same structure, which r²SCAN+rVV10 in our DFT code relaxed, mostly from a learned potential's proposal. Each element's binding energies are tied to one measured line, so the functionals' agreement on their size shows little, and it's their changes between members that test them. The runs have a frozen core, and on our test molecules r²SCAN's 2p shifts of Al, Si, P and S were on average 6 to 7% larger than all-electron PySCF's, by up to 0.6 eV, and some metals' were off by as large a share or more. A small shift whose initial- and final-state parts nearly cancel can be off by a larger one. A member with unlike atoms of an element gives the sort that its note names. Unless the quantity names an element, that atom can be of another element from one member to the next, as the one that binds comes first. Outside metals each face has its own zero, its vacuum level, so a change of binding energy between faces includes that of their potentials, and spectra wouldn't show it as it stands. Members can differ in their site and coverage, and their own records have the known errors."], "members": [{"member": "NEt₂", "note": "1s of O in H3OSi, bonded to H and Si, and to Hf of the surface; its sort is unchecked against measurements", "r²SCAN": 537.78, "HSE06": 537.75, "PBEsol": 537.76}, {"member": "NHtBu", "note": "1s of O in H3OSi, bonded to H and Si, and to Hf of the surface; its own record has a doubt; its sort is unchecked against measurements", "r²SCAN": 537.93, "HSE06": 537.91, "PBEsol": 537.9}], "agreement": {"margin": 0.1, "all methods": {"on_each_member's_sign": {"agree": 2, "disagree": 0}, "on_each_pair's_order": {"agree": 1, "disagree": 0}}, "HSE06 against r²SCAN": {"on_each_member's_sign": {"agree": 2, "disagree": 0}, "on_each_pair's_order": {"agree": 1, "disagree": 0}, "mean_difference": -0.025, "mean_absolute_difference_as_percent_of_the_mean_size": 0.0, "mean_absolute_difference_in_changes_between_members_as_percent_of_their_mean_size": 6.7}, "PBEsol against r²SCAN": {"on_each_member's_sign": {"agree": 2, "disagree": 0}, "on_each_pair's_order": {"agree": 1, "disagree": 0}, "mean_difference": -0.025, "mean_absolute_difference_as_percent_of_the_mean_size": 0.0, "mean_absolute_difference_in_changes_between_members_as_percent_of_their_mean_size": 6.7}}}, {"quantity": "shift from the substrate's own line, of a surface atom that the species has changed, in eV", "methods_and_checks": ["Plane-wave PAW DFT in VASP 6.6.1, as the difference of total energies with and without a core hole, corrected on a surface for the hole's periodic images. Each functional takes the same structure, which r²SCAN+rVV10 in our DFT code relaxed, mostly from a learned potential's proposal. Each element's binding energies are tied to one measured line, so the functionals' agreement on their size shows little, and it's their changes between members that test them. The runs have a frozen core, and on our test molecules r²SCAN's 2p shifts of Al, Si, P and S were on average 6 to 7% larger than all-electron PySCF's, by up to 0.6 eV, and some metals' were off by as large a share or more. A small shift whose initial- and final-state parts nearly cancel can be off by a larger one. A member with unlike atoms of an element gives the sort that its note names. Unless the quantity names an element, that atom can be of another element from one member to the next, as the one that binds comes first. Outside metals each face has its own zero, its vacuum level, so a change of binding energy between faces includes that of their potentials, and spectra wouldn't show it as it stands. Members can differ in their site and coverage, and their own records have the known errors."], "members": [{"member": "NEt₂", "note": "4f7/2 of surface Hf bonded to 6 O, and to O of the species; its sort is unchecked against measurements", "r²SCAN": 0.15, "HSE06": 0.15, "PBEsol": 0.14}, {"member": "NHtBu", "note": "4f7/2 of surface Hf bonded to 6 O, and to O of the species; its own record has a doubt; its sort is unchecked against measurements", "r²SCAN": 0.17, "HSE06": 0.18, "PBEsol": 0.15}], "agreement": {"margin": 0.1, "all methods": {"on_each_member's_sign": {"agree": 2, "disagree": 0}, "on_each_pair's_order": {"agree": 0, "disagree": 0, "too_close_to_tell": 1}}, "HSE06 against r²SCAN": {"on_each_member's_sign": {"agree": 2, "disagree": 0}, "on_each_pair's_order": {"agree": 0, "disagree": 0, "too_close_to_tell": 1}, "mean_difference": 0.005, "mean_absolute_difference_as_percent_of_the_mean_size": 3.1, "mean_absolute_difference_in_changes_between_members_as_percent_of_their_mean_size": null}, "PBEsol against r²SCAN": {"on_each_member's_sign": {"agree": 2, "disagree": 0}, "on_each_pair's_order": {"agree": 0, "disagree": 0, "too_close_to_tell": 1}, "mean_difference": -0.015, "mean_absolute_difference_as_percent_of_the_mean_size": 9.4, "mean_absolute_difference_in_changes_between_members_as_percent_of_their_mean_size": null}}}]}